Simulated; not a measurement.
{"formula": "La6As3TeS2", "space_group": "C2/m", "property": "relaxed structure and formation energy", "method": {"name": "r²SCAN+rVV10", "program": "dft"}, "notes": ["A learned potential took the relaxation's first steps, and DFT finished it. No distortion of lower symmetry was looked for, except any that an order of spins or orbitals brings, so the crystal may be unstable against one.", "The values with spin–orbit coupling rest on a further run, with no atom moved. All the others leave it out.", "The hull is built from a list of measured and predicted phases of these elements, in the same method. Most of those were relaxed by a learned potential and then loosely by DFT, which in a few left the potential's cell as it was.", "The states at the Fermi level are averaged over about 0.1 eV.", "A label such as La1 counts that element's sites, in the structure's order.", "The formation energy is relative to double hcp La, grey As, trigonal Te and orthorhombic S₈.", "Our list of phases has no other structure of this formula, so none was compared."], "structure": {"cell": {"a": 18.861, "b": 4.328, "c": 8.684, "beta": 103.08}, "sites": [["La", "4i", 0.1672, 0, 0.083], ["La", "4i", 0.1734, 0, 0.5882], ["La", "4i", 0.4982, 0, 0.2324], ["As", "2a", 0, 0, 0], ["As", "4i", 0.3356, 0, 0.6681], ["Te", "2c", 0, 0, 0.5], ["S", "4i", 0.3313, 0, 0.1642]], "relaxed_in": "r²SCAN+rVV10", "before_relaxation": {"source": "a calculated one from the Alexandria database", "space_group": "C2/m", "cell": {"a": 18.928, "b": 4.346, "c": 8.699, "beta": 103.15}, "sites": [["La", "4i", 0.1675, 0, 0.0824], ["La", "4i", 0.1735, 0, 0.5885], ["La", "4i", 0.4978, 0, 0.2322], ["As", "2a", 0, 0, 0], ["As", "4i", 0.3357, 0, 0.6683], ["Te", "2c", 0, 0, 0.5], ["S", "4i", 0.3313, 0, 0.1646]]}}, "values": {"formation_energy_eV_per_atom": -2.059, "energy_above_hull_meV_per_atom": 27, "cohesive_energy_eV_per_atom": 5.66, "band_gap_eV": 0.0, "states_at_fermi_level_per_eV_per_atom": 0.39, "unenhanced_sommerfeld_coefficient_mJ_per_K2_per_mol_of_atoms": 0.92, "density_g_per_cm3": 6.01, "volume_Å3_per_atom": 28.77, "magnetic_order": "none", "formation_energy_with_spin_orbit_eV_per_atom": -2.059, "band_gap_with_spin_orbit_eV": 0.0, "states_at_fermi_level_with_spin_orbit_per_eV_per_atom": 0.39, "dimensions_of_bonding": 3, "is_polar": false, "nearest_neighbours_Å": {"La–As": 2.96, "La–S": 3.02, "La–Te": 3.17}, "neighbours": {"La1": "3 S (1 at 3.02 and 2 at 3.05 Å) and 3 As at 3.07 Å [LaS₃As₃ octahedron]", "La2": "3 As (1 at 2.98 and 2 at 3.08 Å), 2 S at 3.07 Å and 1 Te at 3.19 Å [LaAs₃S₂Te octahedron, angles 87 to 93°]", "La3": "3 As (2 at 2.96 and 1 at 3.06 Å), 1 S at 3.07 Å and 2 Te at 3.17 Å [LaAs₃STe₂ octahedron, angles 86 to 94°]", "As1": "6 La (4 at 2.96 and 2 at 3.07 Å)", "As2": "6 La at 2.98 to 3.08 Å", "Te": "6 La (4 at 3.17 and 2 at 3.19 Å)", "S": "6 La (1 at 3.02, 2 at 3.05 and 3 at 3.07 Å)"}, "lowest_mixture_of_other_formulas": [{"formula": "La3As2S", "space_group": "Immm", "share_of_atoms": 0.333, "formation_energy_eV_per_atom": -2.078, "structure_is_from": "Alexandria"}, {"formula": "La3AsS2", "space_group": "Immm", "share_of_atoms": 0.333, "formation_energy_eV_per_atom": -2.275, "structure_is_from": "Alexandria"}, {"formula": "La2AsTe", "space_group": "R-3m", "share_of_atoms": 0.333, "formation_energy_eV_per_atom": -1.906, "structure_is_from": "Alexandria"}], "energy_above_that_mixture_meV_per_atom": 27}, "notes_on_the_results": {"notes": ["Through its 3 As and 3 S, La1 shares edges with 12 La, and corners with 6 La (La–S/As–La 176 to 180°). Through its 3 As, 1 Te and 2 S, La2 shares edges with 12 La, and corners with 6 La (La–As/S/Te–La 176 to 180°). Through its 3 As, 2 Te and 1 S, La3 shares edges with 12 La, and corners with 6 La (La–As/S/Te–La 177 to 180°).", "No lower state came from starting with parallel spins."], "on_the_method": {"known_error": "On compounds with a large volume per atom in our tests, it missed measured formation enthalpies by 0.06 eV per atom and volumes by 1.7% on average. Its competing phases and elements may have used any of our builds. Put on one zero, their energies agreed within 0.13 meV per atom in nine of ten, but about one magnetic run in fifty ended in another state."}}, "run_times": {"relaxation_and_ground_state": ["The learned potential PET-MAD, first guess at the structure, which DFT may not use (12 atoms): 15 s on 4 vCPUs (AMD EPYC).", "r²SCAN+rVV10 single point (12 atoms, 36 k-points, spin-polarised): 34 s on 4 vCPUs (Intel Xeon).", "r²SCAN+rVV10 single point, 4 runs (12 atoms): from 7 s (96 k-points, light settings) to 18 s (288 k-points) on 16 vCPUs (AMD EPYC), summing to 46 s.", "r²SCAN+rVV10 relaxation (12 atoms, 135 k-points, 4 steps): 17 s on 16 vCPUs (AMD EPYC).", "r²SCAN+rVV10 single point with band energies (12 atoms, 162 k-points, bands at 204 k-points): 26 s on 16 vCPUs (AMD EPYC).", "r²SCAN+rVV10 single point with density of states (12 atoms, 64 k-points, 512-point k-mesh for the density of states): 18 s on 16 vCPUs (AMD EPYC).", "r²SCAN+rVV10+SOC single point with density of states (12 atoms, 64 k-points, 512-point k-mesh for the density of states): 66 s on 16 vCPUs (AMD EPYC).", "Together these used 49 vCPU-minutes."]}}